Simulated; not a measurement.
{"subject": "Diffusion of Rh along the coincidence interface of Cu(111) with Ti-terminated TiN(111)", "series": ["Solutes and the host's own atoms diffusing along the coincidence interface of Cu(111) with Ti-terminated TiN(111), in which the moving element changes", "Diffusion of Rh along interfaces of Cu (fcc), in which the liner or cap changes"], "method": "Plane-wave PAW r²SCAN, at a cutoff of 510 eV, with no spin–orbit coupling, zero-point energy, tunnelling or entropy. The periodic cell has 147 sites and one defect, 8.8 Å from its images. Its size is fixed, as are the atoms at its second interface, 14.7 Å away through the Cu and 9.6 Å on the other side. The perfect crystal's cell has 108 sites, and meshes that are about as dense. A learned potential proposed the defect's forms and the hops between them, some of several atoms at once, from 4.5 Å into the Cu, where heights are negative, to 1.0 Å beyond the interface. The guest wasn't tried on the sites of the TiN or inside that, where it may lie lower. An optimiser of ours then relaxed on r²SCAN's forces the forms that might be lowest, and the forms and saddles of the lowest routes, aiming at 0.03 eV/Å, on 6 k-points and with a Gaussian smearing of 0.25 eV. Those runs had no spin. It passed by those of the host's hops that the potential, corrected by the case's DFT results, put about 0.3 eV or more under their route's top. Hops in which atoms pass from site to site in a ring round the cell were left out. Each relaxed hop was traced from end to end, in steps that move no atom by more than about 1 Å, so a short one may have no points but its ends and its top. No frequencies were calculated. Each energy is a single point on 35 k-points, with a search for lower electronic states, extrapolated from a smearing of 0.15 eV. There the program solves a few k-points and interpolates to the rest, and the search's trials take a coarser mesh. The other methods are such single points on r²SCAN's deciding structures, on 35 k-points, scaled to their own volume of Cu: PBEsol (480 eV, lengths × 0.9964) and RPBE (480 eV, lengths × 1.0269). Lengths, charges and moments are r²SCAN's. A route is a chain of hops that carries Rh on without end, at least partly along the named direction, and its migration barrier is its highest point over that defect's lowest form. A guest and its vacancy or extra atom travel together, within about half the cell's width, so routes on which they part are left out. Each activation energy counts from the lowest state in its own cell, so where the interface binds the mover it can have a higher one than the crystal and still carry more. An activation energy adds the cost of forming that defect from the lowest state of Rh in the same cell, with the host's atoms taken from or given to the perfect crystal.", "known_errors": "In random cases without a gap, a second search, twice as hard and on another potential, changed the easiest direction's value by 0.03 eV on average (2% of the mean value), and by over 0.1 eV in 4 of 32, and the other direction's by 0.02 eV on average (1% of the mean value), and by over 0.1 eV in 3 of 32. In tests, mostly of metals' grain boundaries, a new search in a cell of about twice the area changed the easiest direction's value by 0.15 eV on average (8% of the mean value), and by over 0.1 eV in 7 of 12, and the other direction's by 0.13 eV on average (6% of the mean value), and by over 0.1 eV in 3 of 11. One ordered boundary or interface at 0 K isn't a real one, which is more disordered and has many routes.", "lab_check": "This sort missed its lab check, of activation energies along wires' interfaces. Differences between liners or caps were off by 0.39 eV, or 128% of their measured size. Real liners and caps are often amorphous, and ours are crystals.", "clean_interface": {"method": "r²SCAN", "surface_cells_of_wire_and_partner": [4, 3], "angle_between_their_shortest_lattice_vectors_deg": 30.0, "wire_strain_percent": 0, "partner_principal_strains_percent": [-2.4, -2.4], "wire_thickness_A": 14.7, "partner_thickness_A": 9.6, "wire_atoms_in_a_full_layer": 12, "wire_atoms_added_at_the_interface": 0, "wires_outer_layers": [{"atoms": 12, "spacing_from_the_partners_first_layer_A": 2.27}], "pairs_across_the_interface": {"Cu-N": {"shortest_A": 3.52}, "Cu-Ti": {"shortest_A": 2.5, "within_3.5_A": {"pairs_per_nm2": 54.2, "mean_A": 2.87}}}, "work_of_separation_J_m2": 3.65, "work_of_parting_one_layer_within_the_wire_J_m2": 3.0, "found_by": "learned potentials' searches over translations and the number of the wire's atoms, with the lowest forms relaxed in r²SCAN. The orientation and termination were chosen, and the interface was kept sharp."}, "doubts": ["Some of these results are doubtful; see the notes after them."], "in_the_perfect_crystal": [{"defect": "Rh on a site", "searched": {"PET-MAD": {"starts": 5, "forms": 1}, "r²SCAN": {"forms": 1}}, "forms": [{"form": "A", "Rh": {"neighbours_A": {"Cu": [2.56, 2.56, 2.56, 2.56, 2.56, 2.56, 2.56, 2.56, 2.56, 2.56, 2.56, 2.56]}, "next_atom_beyond_those_A": 3.58, "Voronoi_volume_A3": 11.9, "from_the_nearest_Cu_site_A": 0.0, "Bader_charge_e": -0.43}, "over_the_lowest_form_eV": {"r²SCAN": 0.0}}], "lowest_form_over_the_lowest_state_of_Rh_here_eV": {"r²SCAN": 0.0, "PBEsol": 0.0, "RPBE": 0.0}}, {"defect": "Rh in place of Cu, with one Cu vacancy", "searched": {"PET-MAD": {"starts": 20, "forms": 6, "paths": 9}, "r²SCAN": {"forms": 6, "paths": 1}}, "forms": [{"form": "A", "Rh": {"neighbours_A": {"Cu": [2.55, 2.55, 2.55, 2.55, 2.55, 2.55, 2.55, 2.55, 2.56, 2.56, 2.56, 2.56]}, "next_atom_beyond_those_A": 3.57, "Voronoi_volume_A3": 11.8, "from_the_nearest_Cu_site_A": 0.01, "Bader_charge_e": -0.44}, "emptiest_Cu_site_before_it_was_emptied": {"neighbours_A": {"Cu": [2.53, 2.53, 2.53, 2.53, 2.53, 2.53, 2.53, 2.53, 2.53, 2.53, 2.53, 2.53]}, "next_atom_beyond_those_A": 3.58, "Voronoi_volume_A3": 11.4}, "nearest_atom_to_that_site_now_A": 2.5, "Rh_to_that_A": 3.57, "over_the_lowest_form_eV": {"r²SCAN": 0.0}}, {"form": "B", "Rh": {"neighbours_A": {"Cu": [2.55, 2.55, 2.56, 2.56, 2.56, 2.56, 2.56, 2.56, 2.56, 2.56, 2.56, 2.56]}, "next_atom_beyond_those_A": 3.56, "Voronoi_volume_A3": 11.9, "from_the_nearest_Cu_site_A": 0.01, "Bader_charge_e": -0.43}, "emptiest_Cu_site_before_it_was_emptied": {"neighbours_A": {"Cu": [2.53, 2.53, 2.53, 2.53, 2.53, 2.53, 2.53, 2.53, 2.53, 2.53, 2.53, 2.53]}, "next_atom_beyond_those_A": 3.58, "Voronoi_volume_A3": 11.4}, "nearest_atom_to_that_site_now_A": 2.49, "Rh_to_that_A": 5.65, "over_the_lowest_form_eV": {"r²SCAN": 0.03}}, {"form": "C", "Rh": {"neighbours_A": {"Cu": [2.55, 2.55, 2.55, 2.56, 2.56, 2.56, 2.56, 2.56, 2.56, 2.56, 2.56, 2.59]}, "next_atom_beyond_those_A": 3.57, "Voronoi_volume_A3": 11.9, "from_the_nearest_Cu_site_A": 0.01, "Bader_charge_e": -0.42}, "emptiest_Cu_site_before_it_was_emptied": {"neighbours_A": {"Cu": [2.53, 2.53, 2.53, 2.53, 2.53, 2.53, 2.53, 2.53, 2.53, 2.53, 2.53, 2.53]}, "next_atom_beyond_those_A": 3.58, "Voronoi_volume_A3": 11.4}, "nearest_atom_to_that_site_now_A": 2.46, "Rh_to_that_A": 5.05, "over_the_lowest_form_eV": {"r²SCAN": 0.06}}, {"form": "D", "Rh": {"neighbours_A": {"Cu": [2.52, 2.53, 2.53, 2.53, 2.55, 2.55, 2.58, 2.58, 2.58, 2.58, 2.58]}, "next_atom_beyond_those_A": 3.5, "Voronoi_volume_A3": 12.8, "from_the_nearest_Cu_site_A": 0.06, "Bader_charge_e": -0.41}, "emptiest_Cu_site_before_it_was_emptied": {"neighbours_A": {"Cu": [2.53, 2.53, 2.53, 2.53, 2.53, 2.53, 2.53, 2.53, 2.53, 2.53, 2.53, 2.53]}, "next_atom_beyond_those_A": 3.58, "Voronoi_volume_A3": 11.4}, "nearest_atom_to_that_site_now_A": 2.47, "Rh_to_that_A": 2.47, "over_the_lowest_form_eV": {"r²SCAN": 0.07}}], "lowest_form_over_the_lowest_state_of_Rh_here_eV": {"r²SCAN": 1.14, "PBEsol": 1.24, "RPBE": 0.98}, "main_hops": [{"hop": 1, "between_forms": ["D", "D"], "atoms_that_move_A": [["Rh", 2.41]], "Rh_at_the_top": {"neighbours_A": {"Cu": [2.41, 2.41, 2.41, 2.41, 2.72, 2.73, 2.73, 2.73]}, "next_atom_beyond_those_A": 3.28, "Voronoi_volume_A3": 14.8, "Bader_charge_e": -0.29}, "top_over_its_two_ends_eV": {"r²SCAN": [1.18, 1.18]}, "top_over_the_lowest_form_eV": {"r²SCAN": 1.25}}], "lowest_route_in_any_direction": {"hops_in_a_repeat": 5, "repeat_A": 2.53, "highest_hop": 1, "migration_barrier_eV": {"r²SCAN": 1.25, "PBEsol": 1.26, "RPBE": 1.13}}}, {"defect": "Rh as an interstitial, or on a site beside an interstitial Cu atom", "not_calculated": "The learned potential put this defect's forms, and any routes that it found, over 1 eV above another's."}], "at_the_interface": [{"defect": "Rh on a site", "searched": {"PET-MAD": {"starts": 20, "forms": 4}, "r²SCAN": {"forms": 2}}, "forms": [{"form": "A", "Rh": {"height_A": -1.0, "neighbours_A": {"Ti": [2.33, 3.01, 3.03], "Cu": [2.48, 2.56, 2.59, 2.6, 2.61, 2.63, 2.66, 2.66, 2.71]}, "next_atom_beyond_those_A": 3.4, "Voronoi_volume_A3": 12.9, "from_the_nearest_Cu_site_A": 0.16, "Bader_charge_e": -0.81}, "over_the_lowest_form_eV": {"r²SCAN": 0.0}}], "lowest_form_over_the_lowest_state_of_Rh_here_eV": {"r²SCAN": 0.0, "PBEsol": 0.0, "RPBE": 0.0}}, {"defect": "Rh in place of Cu, with one Cu vacancy", "searched": {"PET-MAD": {"starts": 96, "forms": 67, "paths": 172}, "r²SCAN": {"forms": 19, "paths": 19, "further_tops_looked_at": 20}}, "forms": [{"form": "A", "Rh": {"height_A": -0.98, "neighbours_A": {"Ti": [2.37, 2.8], "Cu": [2.53, 2.58, 2.6, 2.6, 2.6, 2.61, 2.66, 2.71, 2.71]}, "next_atom_beyond_those_A": 3.12, "Voronoi_volume_A3": 13.0, "from_the_nearest_Cu_site_A": 0.38, "Bader_charge_e": -0.86}, "emptiest_Cu_site_before_it_was_emptied": {"height_A": -1.16, "neighbours_A": {"Cu": [2.4, 2.49, 2.53, 2.53, 2.54, 2.54, 2.54, 2.59, 2.66], "Ti": [2.5]}, "next_atom_beyond_those_A": 3.12, "Voronoi_volume_A3": 12.5}, "nearest_atom_to_that_site_now_A": 1.96, "Rh_to_that_A": 3.94, "over_the_lowest_form_eV": {"r²SCAN": 0.0}}, {"form": "B", "Rh": {"height_A": -0.96, "neighbours_A": {"Ti": [2.37, 2.77], "Cu": [2.49, 2.54, 2.6, 2.61, 2.61, 2.65, 2.67, 2.73]}, "next_atom_beyond_those_A": 3.08, "Voronoi_volume_A3": 13.8, "from_the_nearest_Cu_site_A": 0.37, "Bader_charge_e": -0.9}, "emptiest_Cu_site_before_it_was_emptied": {"height_A": -1.16, "neighbours_A": {"Cu": [2.4, 2.49, 2.53, 2.53, 2.54, 2.54, 2.54, 2.59, 2.66], "Ti": [2.5]}, "next_atom_beyond_those_A": 3.12, "Voronoi_volume_A3": 12.5}, "nearest_atom_to_that_site_now_A": 2.09, "Rh_to_that_A": 2.37, "over_the_lowest_form_eV": {"r²SCAN": 0.0}}, {"form": "C", "Rh": {"height_A": -0.95, "neighbours_A": {"Ti": [2.37, 2.77], "Cu": [2.5, 2.56, 2.59, 2.61, 2.62, 2.63, 2.65, 2.72]}, "next_atom_beyond_those_A": 3.06, "Voronoi_volume_A3": 13.8, "from_the_nearest_Cu_site_A": 0.36, "Bader_charge_e": -0.91}, "emptiest_Cu_site_before_it_was_emptied": {"height_A": -1.16, "neighbours_A": {"Cu": [2.4, 2.49, 2.53, 2.53, 2.54, 2.54, 2.54, 2.59, 2.66], "Ti": [2.5]}, "next_atom_beyond_those_A": 3.12, "Voronoi_volume_A3": 12.5}, "nearest_atom_to_that_site_now_A": 2.09, "Rh_to_that_A": 2.39, "over_the_lowest_form_eV": {"r²SCAN": 0.02}}, {"form": "D", "Rh": {"height_A": -1.02, "neighbours_A": {"Ti": [2.28], "Cu": [2.5, 2.56, 2.58, 2.61, 2.61, 2.63, 2.65, 2.7, 2.7]}, "next_atom_beyond_those_A": 3.18, "Voronoi_volume_A3": 13.0, "from_the_nearest_Cu_site_A": 0.31, "Bader_charge_e": -0.73}, "emptiest_Cu_site_before_it_was_emptied": {"height_A": -1.16, "neighbours_A": {"Cu": [2.4, 2.49, 2.53, 2.53, 2.54, 2.54, 2.54, 2.59, 2.66], "Ti": [2.5]}, "next_atom_beyond_those_A": 3.12, "Voronoi_volume_A3": 12.5}, "nearest_atom_to_that_site_now_A": 2.01, "Rh_to_that_A": 4.9, "over_the_lowest_form_eV": {"r²SCAN": 0.07}}, {"form": "E", "Rh": {"height_A": -0.96, "neighbours_A": {"Ti": [2.36, 2.65], "Cu": [2.48, 2.53, 2.54, 2.56, 2.69, 2.74, 2.76, 2.95]}, "next_atom_beyond_those_A": 3.26, "Voronoi_volume_A3": 13.7, "from_the_nearest_Cu_site_A": 0.67, "Bader_charge_e": -0.87}, "emptiest_Cu_site_before_it_was_emptied": {"height_A": -1.06, "neighbours_A": {"Cu": [2.4, 2.4, 2.4, 2.6, 2.6, 2.6, 2.66, 2.66, 2.66], "Ti": [2.75, 2.75, 2.75]}, "next_atom_beyond_those_A": 3.63, "Voronoi_volume_A3": 12.3}, "nearest_atom_to_that_site_now_A": 1.27, "Rh_to_that_A": 3.74, "host_atoms_well_off_their_sites": 3, "over_the_lowest_form_eV": {"r²SCAN": 0.42}}], "main_hops": [{"hop": 1, "between_forms": ["one that isn't listed", "one that isn't listed"], "atoms_that_move_A": [["Cu", 2.48]], "Cu_at_the_top": {"height_A": -2.14, "neighbours_A": {"Cu": [2.33, 2.34, 2.35, 2.38, 2.58, 2.74, 2.74, 2.74]}, "next_atom_beyond_those_A": 3.2, "Voronoi_volume_A3": 14.1, "Bader_charge_e": 0.04}, "top_over_the_lowest_form_eV": {"r²SCAN": 0.7}}, {"hop": 2, "between_forms": ["one that isn't listed", "B"], "atoms_that_move_A": [["Cu", 2.49]], "Cu_at_the_top": {"height_A": -2.15, "neighbours_A": {"Cu": [2.32, 2.37, 2.38, 2.69, 2.69, 2.74, 2.79], "Rh": [2.43]}, "next_atom_beyond_those_A": 3.21, "Voronoi_volume_A3": 14.5, "Bader_charge_e": 0.06}, "top_over_the_lowest_form_eV": {"r²SCAN": 0.72}}, {"hop": 3, "between_forms": ["E", "B"], "atoms_that_move_A": [["Rh", 1.78], ["Cu", 1.44], ["Cu", 1.15], ["Cu", 1.01]], "Rh_at_the_top": {"height_A": -0.87, "neighbours_A": {"Ti": [2.4, 2.51], "Cu": [2.49, 2.49, 2.5]}, "next_atom_beyond_those_A": 2.84, "Voronoi_volume_A3": 15.4, "Bader_charge_e": -0.91}, "top_over_its_two_ends_eV": {"r²SCAN": [0.31, 0.73]}, "top_over_the_lowest_form_eV": {"r²SCAN": 0.74}}, {"hop": 4, "between_forms": ["one that isn't listed", "one that isn't listed"], "atoms_that_move_A": [["Cu", 2.52]], "Cu_at_the_top": {"height_A": -2.14, "neighbours_A": {"Cu": [2.35, 2.36, 2.38, 2.63, 2.72, 2.74, 2.79], "Rh": [2.47]}, "next_atom_beyond_those_A": 3.23, "Voronoi_volume_A3": 14.6, "Bader_charge_e": 0.06}, "top_over_the_lowest_form_eV": {"r²SCAN": 0.74}}], "lowest_route_along_[-101]": {"hops_in_a_repeat": 14, "repeat_A": {"[-101]": 5.06, "[1-21]": 0.0}, "highest_hop": 4, "migration_barrier_eV": {"r²SCAN": 0.74, "PBEsol": 0.81, "RPBE": 0.64}}, "lowest_route_along_[1-21]": {"hops_in_a_repeat": 14, "repeat_A": {"[-101]": 2.53, "[1-21]": 4.38}, "highest_hop": 4, "migration_barrier_eV": {"r²SCAN": 0.74, "PBEsol": 0.81, "RPBE": 0.64}}}, {"defect": "Rh as an interstitial, or on a site beside an interstitial Cu atom", "searched": {"PET-MAD": {"starts": 124, "forms": 30, "paths": 270}, "r²SCAN": {"forms": 1, "further_tops_looked_at": 2}}, "forms": [{"form": "A", "Rh": {"height_A": -0.78, "neighbours_A": {"Ti": [2.3, 2.77, 2.79], "Cu": [2.38, 2.42, 2.52, 2.55, 2.68, 2.72, 2.73]}, "next_atom_beyond_those_A": 2.98, "Voronoi_volume_A3": 12.7, "from_the_nearest_Cu_site_A": 0.41}, "Cu_atom_farthest_off_a_site": {"height_A": -3.91, "neighbours_A": {"Cu": [2.11, 2.22, 2.23, 2.24, 2.26, 2.52, 2.56, 2.56, 2.59, 2.69]}, "next_atom_beyond_those_A": 3.48, "Voronoi_volume_A3": 10.0, "from_the_nearest_Cu_site_A": 1.08}, "Rh_to_that_A": 3.81, "host_atoms_well_off_their_sites": 2, "over_the_lowest_form_eV": {"r²SCAN": 0.0}}], "main_hops": [], "lowest_route_along_[-101]": "None was finished.", "lowest_route_along_[1-21]": "None was finished."}], "result": {"in the perfect crystal": {"carried_in_r²SCAN_by": "Rh in place of Cu, with one Cu vacancy", "activation_energy_eV": {"r²SCAN": 2.38, "PBEsol": 2.5, "RPBE": 2.11}}, "along [-101]": {"carried_in_r²SCAN_by": "Rh in place of Cu, with one Cu vacancy", "activation_energy_eV": {"r²SCAN": 1.68, "PBEsol": 1.85, "RPBE": 1.55}}, "along [1-21]": {"carried_in_r²SCAN_by": "Rh in place of Cu, with one Cu vacancy", "activation_energy_eV": {"r²SCAN": 1.68, "PBEsol": 1.85, "RPBE": 1.55}}, "segregation_energy_eV_negative_if_bound": {"r²SCAN": -0.66, "PBEsol": -0.62, "RPBE": -0.61}, "easiest_top_over_the_lowest_state_in_the_perfect_crystal_eV": {"r²SCAN": 1.02, "PBEsol": 1.23, "RPBE": 0.95}, "easiest_direction_less_the_perfect_crystal_eV": {"r²SCAN": -0.7, "PBEsol": -0.65, "RPBE": -0.56}, "agreement": "The methods agree on the sign. In r²SCAN, PBEsol and RPBE the activation energy is lower along the interface. They span 0.14 eV, or 20% of the largest.", "with_the_segregation_energy_counted": {"about": "That difference plus the segregation energy is the change in the activation energy of the flux of Rh, while it's dilute and in equilibrium with the perfect crystal. A strongly bound one soon fills its sites, and then gains less.", "easiest_direction_less_the_perfect_crystal_eV": {"r²SCAN": -1.36, "PBEsol": -1.27, "RPBE": -1.16}, "agreement": "The methods agree on the sign. In r²SCAN, PBEsol and RPBE that flux has a lower activation energy along the interface. They span 0.20 eV, or 15% of the largest."}, "log10_rates": {"about": "The common logarithm of (kT/h) exp(−E/kT), per second, with that activation energy as E. The prefactor is assumed, and entropies and correlation are left out, so it may be off by a few powers of ten.", "at_100_C": {"easiest direction": {"r²SCAN": -9.8, "PBEsol": -12.1, "RPBE": -8.0, "spread": 4.1}, "perfect crystal": {"r²SCAN": -19.3, "PBEsol": -20.9, "RPBE": -15.6, "spread": 5.3}}, "at_400_C": {"easiest direction": {"r²SCAN": 0.6, "PBEsol": -0.7, "RPBE": 1.5, "spread": 2.2}, "perfect crystal": {"r²SCAN": -4.7, "PBEsol": -5.6, "RPBE": -2.7, "spread": 2.9}}}}, "structures": {"of": "Rh in place of Cu, with one Cu vacancy, at the interface, relaxed in r²SCAN", "cell_A": [[7.5849, 4.3791, 0.0], [-7.5849, 4.3791, 0.0], [0.0, 0.0, 24.2582]], "interface_at_z_A": 12.13, "symbols": "N N N Ti Ti Ti N N N Ti Ti Ti N N N Ti Ti Ti Cu Cu Cu Cu Cu Cu Cu Cu Cu Cu Cu Cu Ti Ti Ti N N N Ti Ti Ti N N N Ti Ti Ti Ti Ti Ti N N N Ti Ti Ti N N N Ti Ti Ti Ti Ti Ti N N N Ti Ti Ti N N N Ti Ti Ti Cu Cu Cu Cu Cu Cu Cu Cu Cu Cu Cu Cu Cu Cu Cu Cu Cu Cu Cu Cu Cu Cu Cu Cu Cu Cu Cu Cu Cu Cu Cu Cu Cu Cu Cu Cu Cu Cu Cu Cu Cu Cu Cu Cu Cu Cu Cu Cu Cu Cu Cu Cu Cu Cu Cu Cu Cu Cu Cu Cu Cu Cu Cu Cu Cu Cu Cu Cu Cu Cu Rh", "lowest_form_A": [[-1.7, 2.94, 19.38], [0.83, 1.48, 19.42], [3.36, 0.02, 19.42], [2.54, 1.51, 20.56], [-2.52, 4.37, 20.56], [-0.04, 2.94, 20.56], [-4.22, 7.32, 19.38], [-1.7, 5.86, 19.42], [0.83, 4.4, 19.42], [0.01, 5.89, 20.56], [-5.05, 8.75, 20.56], [-2.57, 7.32, 20.56], [0.83, 7.32, 19.38], [3.36, 5.86, 19.42], [5.89, 4.4, 19.42], [5.06, 5.89, 20.56], [0.01, 8.75, 20.56], [2.49, 7.32, 20.56], [0.97, 2.94, 22.84], [2.03, 0.63, 22.84], [4.56, 0.86, 22.84], [-1.7, 2.94, 22.77], [-1.56, 7.32, 22.84], [-0.5, 5.01, 22.84], [2.03, 5.24, 22.84], [-4.22, 7.32, 22.77], [3.5, 7.32, 22.84], [4.56, 5.01, 22.84], [7.08, 5.24, 22.84], [0.83, 7.32, 22.77], [2.53, 1.51, 13.25], [-2.55, 4.35, 13.27], [-0.04, 2.9, 13.23], [-0.88, 1.44, 14.4], [1.68, 0.02, 14.41], [1.66, 2.92, 14.45], [3.36, 0.01, 15.64], [-1.7, 2.91, 15.62], [0.83, 1.46, 15.64], [-0.02, 0.01, 16.91], [-0.02, 2.93, 16.91], [2.52, 1.47, 16.91], [1.67, 2.93, 18.18], [-0.85, 1.47, 18.18], [1.68, 0.02, 18.18], [0.02, 5.86, 13.25], [-5.09, 8.73, 13.28], [-2.56, 7.27, 13.28], [-3.38, 5.83, 14.44], [-0.85, 4.39, 14.4], [-0.86, 7.3, 14.42], [0.82, 4.38, 15.64], [-4.22, 7.3, 15.66], [-1.7, 5.84, 15.64], [-2.54, 4.38, 16.91], [-2.54, 7.31, 16.92], [-0.01, 5.85, 16.91], [-0.86, 7.31, 18.18], [-3.38, 5.85, 18.18], [-0.85, 4.4, 18.18], [5.03, 5.83, 13.11], [-0.01, 8.74, 13.26], [2.5, 7.3, 13.27], [1.68, 5.84, 14.43], [4.21, 4.38, 14.4], [4.2, 7.28, 14.4], [5.88, 4.38, 15.62], [0.83, 7.31, 15.65], [3.36, 5.84, 15.62], [2.52, 4.39, 16.91], [2.52, 7.31, 16.91], [5.04, 5.85, 16.9], [4.2, 7.31, 18.18], [1.68, 5.85, 18.18], [4.21, 4.4, 18.18], [2.14, 2.25, 0.66], [3.38, 0.08, 0.67], [0.82, 0.07, 0.67], [-0.4, 2.3, 0.66], [3.41, 1.59, 2.73], [2.13, 3.77, 2.73], [-0.4, 3.78, 2.73], [0.87, 1.59, 2.72], [-0.38, 0.91, 4.8], [-1.64, 3.1, 4.8], [0.89, 3.1, 4.79], [2.15, 0.91, 4.79], [0.92, 0.22, 6.86], [-0.36, 2.41, 6.86], [2.16, 2.42, 6.86], [3.44, 0.24, 6.87], [-0.34, 3.89, 8.91], [0.91, 1.73, 8.92], [3.42, 1.76, 8.94], [2.22, 3.95, 8.93], [2.11, 0.9, 10.91], [-0.4, 1.1, 11.01], [-1.62, 3.21, 11.05], [-0.39, 6.63, 0.66], [0.85, 4.46, 0.66], [-1.7, 4.45, 0.67], [-2.93, 6.68, 0.65], [0.88, 5.97, 2.73], [-0.4, 8.15, 2.74], [-2.92, 8.16, 2.74], [-1.66, 5.97, 2.72], [-2.9, 5.29, 4.8], [-4.17, 7.48, 4.8], [-1.64, 7.48, 4.81], [-0.37, 5.29, 4.79], [-1.62, 4.62, 6.86], [-2.89, 6.81, 6.86], [-0.35, 6.79, 6.87], [0.91, 4.6, 6.86], [-2.86, 8.32, 8.98], [-1.64, 6.15, 8.9], [0.92, 6.09, 8.94], [-0.32, 8.31, 8.94], [-1.52, 7.68, 11.03], [-0.47, 5.37, 10.89], [-2.93, 5.54, 11.04], [-4.02, 7.72, 11.09], [4.67, 6.63, 0.66], [5.91, 4.46, 0.67], [3.35, 4.45, 0.67], [2.13, 6.68, 0.66], [5.93, 5.97, 2.74], [4.66, 8.15, 2.74], [2.13, 8.16, 2.73], [3.4, 5.97, 2.73], [2.16, 5.28, 4.8], [0.89, 7.48, 4.8], [3.42, 7.48, 4.81], [4.68, 5.29, 4.81], [3.45, 4.61, 6.88], [2.18, 6.78, 6.86], [4.7, 6.8, 6.88], [5.97, 4.61, 6.89], [2.2, 8.24, 8.91], [3.48, 6.11, 8.97], [5.96, 6.11, 8.95], [4.73, 8.33, 8.94], [3.57, 7.64, 11.02], [2.26, 5.53, 11.05], [0.92, 7.54, 11.06], [1.04, 3.26, 11.15]], "top_of_the_easiest_route_A": [[-1.7, 2.94, 19.38], [0.83, 1.48, 19.42], [3.36, 0.02, 19.42], [2.54, 1.51, 20.56], [-2.52, 4.37, 20.56], [-0.04, 2.94, 20.56], [-4.22, 7.32, 19.38], [-1.7, 5.86, 19.42], [0.83, 4.4, 19.42], [0.01, 5.89, 20.56], [-5.05, 8.75, 20.56], [-2.57, 7.32, 20.56], [0.83, 7.32, 19.38], [3.36, 5.86, 19.42], [5.89, 4.4, 19.42], [5.06, 5.89, 20.56], [0.01, 8.75, 20.56], [2.49, 7.32, 20.56], [0.97, 2.94, 22.84], [2.03, 0.63, 22.84], [4.56, 0.86, 22.84], [-1.7, 2.94, 22.77], [-1.56, 7.32, 22.84], [-0.5, 5.01, 22.84], [2.03, 5.24, 22.84], [-4.22, 7.32, 22.77], [3.5, 7.32, 22.84], [4.56, 5.01, 22.84], [7.08, 5.24, 22.84], [0.83, 7.32, 22.77], [2.5, 1.46, 13.1], [-2.56, 4.38, 13.28], [-0.03, 2.91, 13.28], [-0.86, 1.44, 14.46], [1.67, 0.01, 14.4], [1.68, 2.9, 14.42], [3.35, 0.01, 15.62], [-1.7, 2.93, 15.66], [0.84, 1.45, 15.64], [-0.01, 0.01, 16.92], [-0.01, 2.93, 16.91], [2.52, 1.47, 16.91], [1.67, 2.93, 18.18], [-0.85, 1.47, 18.19], [1.68, 0.02, 18.18], [0.03, 5.86, 13.24], [-5.08, 8.73, 13.24], [-2.58, 7.28, 13.25], [-3.41, 5.84, 14.4], [-0.86, 4.39, 14.42], [-0.87, 7.29, 14.41], [0.83, 4.39, 15.64], [-4.22, 7.3, 15.63], [-1.7, 5.85, 15.64], [-2.54, 4.39, 16.91], [-2.55, 7.3, 16.91], [-0.01, 5.85, 16.91], [-0.86, 7.31, 18.18], [-3.38, 5.85, 18.18], [-0.85, 4.4, 18.18], [5.07, 5.86, 13.28], [-0.03, 8.74, 13.3], [2.5, 7.28, 13.28], [1.68, 5.83, 14.43], [4.2, 4.38, 14.41], [4.2, 7.3, 14.43], [5.88, 4.37, 15.65], [0.83, 7.3, 15.65], [3.36, 5.84, 15.64], [2.52, 4.38, 16.91], [2.52, 7.31, 16.91], [5.04, 5.85, 16.91], [4.2, 7.31, 18.18], [1.68, 5.85, 18.18], [4.2, 4.4, 18.18], [2.14, 2.24, 0.66], [3.39, 0.07, 0.66], [0.83, 0.07, 0.66], [-0.4, 2.29, 0.66], [3.41, 1.58, 2.72], [2.13, 3.76, 2.73], [-0.39, 3.77, 2.74], [0.88, 1.58, 2.73], [-0.36, 0.9, 4.81], [-1.62, 3.08, 4.8], [0.9, 3.08, 4.82], [2.17, 0.9, 4.8], [0.94, 0.23, 6.86], [-0.33, 2.39, 6.92], [2.16, 2.39, 6.9], [3.46, 0.21, 6.83], [-0.34, 3.88, 8.94], [3.53, 1.72, 8.85], [2.18, 3.87, 8.94], [1.49, 1.43, 9.99], [-0.56, 1.19, 11.14], [-1.7, 3.28, 11.06], [-0.38, 6.62, 0.66], [0.86, 4.45, 0.66], [-1.7, 4.45, 0.66], [-2.93, 6.67, 0.65], [0.88, 5.96, 2.72], [-0.39, 8.15, 2.72], [-2.92, 8.15, 2.72], [-1.65, 5.96, 2.71], [-2.88, 5.27, 4.77], [-4.17, 7.46, 4.78], [-1.63, 7.47, 4.77], [-0.36, 5.28, 4.78], [-1.59, 4.59, 6.85], [-2.87, 6.79, 6.8], [-0.34, 6.81, 6.83], [0.91, 4.59, 6.88], [-2.87, 8.29, 8.9], [-1.6, 6.17, 8.84], [0.91, 6.12, 8.9], [-0.27, 8.41, 8.94], [-1.56, 7.74, 10.98], [-0.51, 5.53, 10.85], [-2.93, 5.56, 11.01], [-4.19, 7.58, 11.02], [4.67, 6.62, 0.66], [5.91, 4.45, 0.66], [3.35, 4.45, 0.66], [2.13, 6.67, 0.65], [5.94, 5.96, 2.74], [4.67, 8.14, 2.72], [2.14, 8.16, 2.72], [3.4, 5.96, 2.71], [2.16, 5.28, 4.78], [0.9, 7.47, 4.77], [3.44, 7.46, 4.78], [4.68, 5.27, 4.79], [3.43, 4.58, 6.85], [2.18, 6.78, 6.82], [4.72, 6.78, 6.86], [5.98, 4.6, 6.87], [2.24, 8.24, 8.86], [3.42, 6.1, 8.89], [5.97, 6.11, 8.95], [4.75, 8.31, 8.92], [3.46, 7.8, 11.01], [4.51, 5.38, 10.93], [2.09, 5.7, 11.04], [0.95, 7.85, 11.06], [0.9, 3.49, 11.23]]}, "notes_on_the_results": {"doubts": ["For Rh as an interstitial, or on a site beside an interstitial Cu atom, at the interface: in this narrow cell it can travel through its periodic image, by a closed row of displaced atoms or by leaving a part of itself behind, which is no lone defect's route. Such forms, and the hops whose proposed paths do so, were set aside, though one such form lies 1.86 eV lower in r²SCAN, at the relaxations' settings. "]}, "run_times": ["search for forms and paths on the learned potential PET-MAD, 27 runs (107 to 148 atoms): 1 to 3,417 s each on 8 vCPUs (AMD EPYC, AMD EPYC 9755, Intel Xeon).", "search for forms and paths on the learned potential PET-MAD, 4 runs (146 to 148 atoms): 58 to 1,991 s each on 16 vCPUs (AMD EPYC, Intel Xeon).", "force constants on the learned potential PET-MAD, from which DFT's optimiser starts, 21 runs (146 to 148 atoms): 59 to 387 s each on 8 vCPUs (AMD EPYC, AMD EPYC 9755, Intel Xeon).", "r²SCAN relaxations of forms, paths and saddles in the DFT code, 29 runs (146 to 148 atoms): 17 to 138 s each on one H100.", "r²SCAN single point, with a search for lower electronic states, in the DFT code, 18 runs (107 to 148 atoms): 38 to 67 s each on one H100.", "PBEsol stresses of the perfect crystal, for its lattice, in the DFT code (1 atoms): 4 s on 16 vCPUs (AMD EPYC).", "PBEsol single point, with a search for lower electronic states, in the DFT code, 11 runs (107 to 148 atoms): 23 to 47 s each on one H100.", "RPBE stresses of the perfect crystal, for its lattice, in the DFT code (1 atoms): 5 s on 16 vCPUs (AMD EPYC).", "RPBE single point, with a search for lower electronic states, in the DFT code, 11 runs (107 to 148 atoms): 25 to 40 s each on one H100.", "r²SCAN single point, with a search for lower electronic states, in the DFT code (147 atoms): 46 s on one H200.", "PBEsol single point, with a search for lower electronic states, in the DFT code (147 atoms): 26 s on one H200.", "RPBE single point, with a search for lower electronic states, in the DFT code (147 atoms): 28 s on one H200.", "r²SCAN relaxations of forms, paths and saddles in the DFT code, 7 runs (107 to 108 atoms): 209 to 522 s each on 8 vCPUs (AMD EPYC 9755)."]}